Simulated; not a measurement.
{"formula": "Tl4BrCl3", "space_group": "Pmmm", "property": "refractive index and optical absorption", "method": {"name": "r²SCAN+rVV10 by independent particles, moved to HSE06's gap, without excitons, local fields, phonons or spin–orbit coupling", "program": "dft", "known_error": "In our tests on 54 crystals with direct gaps over 1.2 eV, it missed the refractive index measured below the gap by 3% on average, while Abbe numbers were about a quarter too high, and absorption near the edge was often only half the measured."}, "notes": ["If p, d or f levels of Tl form a band edge, spin–orbit coupling mixes them, which can brighten a weak or forbidden transition, though not one that parity forbids, and can shrink the spread between polarisations.", "The onsets share the error of HSE06's gap. In our tests on ten halides of Tl or Pb, HSE06 without spin–orbit coupling missed the measured gap by 0.3 eV on average, either way.", "In our tests on five halides of Tl or Pb, HSE06's gap with the coupling was 0.4 to 1.0 eV narrower than the measured one.", "Coordinates of k are in the reciprocal axes of the conventional cell.", "The remaining notes are on the crystal's structure and ground state.", "Without spin–orbit coupling, the gap in r²SCAN+rVV10 of a halide of Tl or Pb is typically about 10% too narrow.", "With spin–orbit coupling a gap in r²SCAN+rVV10 is usually too narrow, so it needn't be nearer the real one than the gap without."], "caution": "Some of these results are doubtful; see the notes after them.", "values": {"refractive_index_at_long_wavelengths": 2.32, "electronic_permittivity": 5.38, "refractive_index_at_589_nm": 2.46, "birefringence_at_long_wavelengths": 0.001, "birefringence_at_589_nm": 0.005, "abbe_number": null, "onset_of_direct_absorption_at_1_per_μm_eV": 2.65, "onset_above_band_gap_eV": 0.18, "onset_of_direct_absorption_at_10_per_μm_eV": 3.86, "direct_absorption_at_589_nm_per_μm": 0, "efficiency_of_an_ideal_solar_cell_0.5_μm_thick_by_direct_absorption_percent": 9.6}, "structure": {"cell": {"a": 3.839, "b": 5.429, "c": 10.822}, "sites": [["Tl", "1a", 0, 0, 0], ["Tl", "1c", 0, 0, 0.5], ["Tl", "2r", 0, 0.5, 0.2575], ["Br", "1f", 0.5, 0.5, 0], ["Cl", "1h", 0.5, 0.5, 0.5], ["Cl", "2s", 0.5, 0, 0.2532]], "relaxed_in": "r²SCAN+rVV10", "starting_structure": "a calculated one from the Materials Project"}, "ground_state": {"method": "r²SCAN+rVV10", "program": "dft", "energy_above_hull_meV_per_atom": 4, "magnetic_order": "none"}, "notes_on_the_results": {"notes": ["Every transition is moved up by 0.34 eV, which makes the least direct gap 2.47 eV, as in HSE06. That is also its band gap.", "The transition across r²SCAN+rVV10's least direct gap, at the zone-boundary point k = (0, 0.5, 0), is weak: its Kane energy 2|p|²/m is 0.75 eV, as a mean over polarisations (0.00 along a, 0.00 along b and 2.3 along c). The first transition at that point whose mean Kane energy is 1 eV or more lies 0.10 eV higher.", "Some polarisation reaches 1 per μm at 2.60 eV, and at 2.68 eV all of them do, a spread of 0.08 eV. By axis, it is first reached at 2.68 eV along a, 2.60 eV along b and 2.67 eV along c.", "Up to 9 eV, the mean ε₂, smoothed by 0.1 eV, has a peak of 13 at 5.7 eV.", "The mean index rises by 0.1566 from 656 to 486 nm, for an Abbe number of 9.3, which doesn't count, since the crystal absorbs at or near those wavelengths.", "Sunlight (AM1.5G) offers 6.6 mA/cm² above the band gap of 2.47 eV, of which a film 500 nm thick on a mirror, with no reflection at its front, absorbs 4.8. With only the radiative loss of a perfect absorber with that gap, a film's efficiency would be 9.6%.", "Spin–orbit coupling, which is left out, narrows the least direct gap by 0.38 eV, and may move the onsets by as much. The absorption at 589 nm could then be much stronger. A solar cell's efficiency could be far from this one.", "The remaining notes are on the crystal's structure and ground state.", "An estimate puts this formula's other structure higher. It rests on a stored DFT result in the DFT code's r²SCAN, shifted by a fit to the scale of the DFT code's r²SCAN+rVV10. Only the shift depends on a structure that a learned potential relaxed."]}, "run_times": {"this_property": ["HSE06 single point (8 atoms, 64 k-points): 11 s on 16 vCPUs (AMD EPYC).", "r²SCAN+rVV10 single point with independent-particle optics (8 atoms, 72 k-points, 81 bands, k·p interpolation between the k-points): 30 s on 4 vCPUs (AMD EPYC).", "r²SCAN+rVV10 single point with independent-particle optics (8 atoms, 72 k-points, 1 k-point for the optics, 16 empty bands): 12 s on 4 vCPUs (AMD EPYC).", "Together these used 5.7 vCPU-minutes."]}}